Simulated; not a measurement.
{"formula": "Sr3Mg11", "space_group": "Immm", "property": "optical response and colour of a metal", "method": {"name": "r²SCAN", "program": "dft", "known_error": "In our tests on 21 metals, its reflectance near 633 nm missed the measured one by 4 percentage points in the median, but by 19 to 28 in copper, TiN and AuAl₂, and in an earlier test by 38 in VN."}, "notes": ["The spectrum is that of independent particles, without local fields or spin–orbit coupling. The free electrons' damping isn't calculated, but taken as 0.1 eV. The transitions between bands are smeared by 0.1 eV, and their lifetimes, which would smooth peaks and dips, are left out.", "A reflectance is a flat surface's at normal incidence, and the colour is that of its mirror reflection in daylight. They and ε are means over polarisations. The film is free-standing and has that mean ε, and the sunlight is AM1.5G. The sphere is far smaller than the wavelength, and a value for a range is a mean over photon energy.", "The lowest plasmon is taken as the first energy at which ε₁ rises through zero with an ε₂ under 2, or under 5 if that zero is sharp. The strongest peak of energy loss can lie far higher. Over 8 eV ε₁ often grazes zero, so the plasmon can be many eV wide, and another zero could have counted. Its energy hasn't been tested against measurement."], "values": {"unscreened_plasma_energy_of_free_electrons_eV": 3.81, "least_unscreened_plasma_energy_over_polarisations_eV": 3.5, "polarisation_of_plasmon_and_onset": "along a", "lowest_plasmon_eV": 9.67, "interband_onset_eV": null, "reflectance_percent": {"450 nm": 75, "550 nm": 75, "633 nm": 75, "650 nm": 76}, "permittivity_at_633_nm": {"ε1": -15, "ε2": 12}, "interband_ε2": {"0.5 eV": 104, "0.75 eV": 71, "1 eV": 47, "1.25 eV": 28, "1.5 eV": 19, "2 eV": 11, "3 eV": 4.3, "5 eV": 1.4}, "plasmonic_quality_−ε1/ε2_at_633_nm": 1.3, "colour_CIELAB": {"L*": 90, "a*": -1, "b*": 0, "C*": 1}, "sunlight_absorbed_by_an_opaque_piece_percent": 23, "daylight_through_a_10_nm_film_percent": 33, "width_of_hyperbolic_range_eV": 0.0, "absorption_of_a_small_sphere_in_water_um2_per_um3": {"400 to 700 nm": 20, "700 to 1350 nm": 3.3}, "mean_interband_ε2_from_800_to_2500_nm": 50}, "structure": {"cell": {"a": 5.167, "b": 10.448, "c": 15.203}, "sites": [["Sr", "2a", 0, 0, 0], ["Sr", "4i", 0, 0, 0.2958], ["Mg", "2d", 0.5, 0, 0.5], ["Mg", "4h", 0, 0.1819, 0.5], ["Mg", "8l", 0, 0.2875, 0.1288], ["Mg", "8l", 0, 0.352, 0.3312]], "relaxed_in": "r²SCAN", "starting_structure": "a calculated one from the Alexandria database"}, "ground_state": {"method": "r²SCAN", "program": "dft", "energy_above_hull_meV_per_atom": 61, "magnetic_order": "none"}, "notes_on_the_results": {"notes": ["The free electrons' plasma energy is 3.81 eV (4.3 along a, 3.5 along b and 3.6 along c). The plasmon is given for light polarised along a, where the crystal conducts best. With the transitions between bands, the lowest plasmon lies at 9.67 eV, where that polarisation's ε₁ rises through zero and ε₂, with the free electrons' part, is 0.12.", "For light polarised along a, the ε₂ of the transitions between bands is already over 1 at 0.3 eV, the lowest energy that is looked at, so no onset is given. A clear window, in which it stays under 1 just above the plasmon, is looked for only where the plasmon lies under 5 eV.", "At 633 nm, depending on the polarisation, it reflects 73% along a, 79% along b and 75% along c, a contrast of 6 points.", "Between 0.5 and 5 eV, a small sphere of it in water absorbs with its most prominent peak at 4.58 eV, where its cross-section for each volume is 293 μm² per μm³ and ε is −3.3 + 1.4i for the polarisation that absorbs most. The sphere's plasmon needs ε₁ near −3.5 and a small ε₂."]}, "run_times": {"this_property": ["r²SCAN single point with independent-particle optics (14 atoms, 144 k-points, 198 bands, k·p interpolation between the k-points): 2.8 min on 4 vCPUs (AMD EPYC)."]}}